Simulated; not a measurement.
{"formula": "NpAm4O10", "space_group": "I4/mmm", "property": "magnetic ground state among collinear orders", "method": {"name": "r²SCAN", "program": "dft", "known_error": "On compounds of Ce, Yb and the actinides in our tests, it told rightly whether a magnet has a net moment or is an antiferromagnet in 29 of 41, and gave moments to 30 of 43 that have no magnetic order."}, "notes": ["The moments are spins alone, and a site's is that within a sphere whose radius is about 0.4 of its atom's shortest bond.", "A label such as Am1 counts that element's sites, in the structure's order.", "The values with spin–orbit coupling rest on a further run, with no atom moved and the spins started along c. All the others leave it out. A small change in an actinide's spin doesn't show that the coupling matters little.", "The polarisation is averaged over about 0.1 eV.", "Nearly all the compounds of Am from which the hull is built are copies of like elements' compounds, so a missing competing phase is likelier than usual.", "A partly filled 5f shell has several states in r²SCAN, and a calculation can end in one that is up to 0.1 eV per atom above the lowest, with another gap and another ranking of the magnetic orders. In our tests against measurement, r²SCAN bound trivalent americium too weakly, by about 0.8 eV for each Am atom, and tetravalent by 0.4. So it can make americium divalent where it really isn't.", "The moments on neptunium and americium are the spins alone, without the orbital moment, which opposes the spin and is usually as large or larger. The real moments on neptunium and americium, and their order, may be quite different, or they may vanish.", "The fillings of the 5f orbitals in these states weren't compared, so some of the difference between them may not be a coupling of the spins.", "r²SCAN can give a metal moments that are too large, or that the real one lacks, and can choose the wrong order."], "caution": "Some of these results are doubtful; see the notes after them.", "structure": {"cell": {"a": 3.804, "c": 26.988}, "sites": [["Np", "2a", 0, 0, 0], ["Am", "4e", 0, 0, 0.2002], ["Am", "4e", 0, 0, 0.3992], ["O", "4d", 0, 0.5, 0.25], ["O", "8g", 0, 0.5, 0.0481], ["O", "8g", 0, 0.5, 0.1501]], "relaxed_in": "r²SCAN", "starting_structure": "a guess, made by putting other elements into another crystal's structure, with its cell estimated from like compounds, by learned potentials and a fit to DFT's volumes"}, "values": {"magnetic_order": "ferromagnetic", "kind_of_order_is_decided_in_this_method": true, "net_moment_μB_per_formula_unit": 23.0, "magnetisation_T": 1.37, "site_moments_μB": {"Np": 2.32, "Am1": 4.88, "Am2": 4.97, "O1": -0.19, "O2": -0.1, "O3": -0.16}, "spin_polarisation_at_fermi_level_percent": 100, "whole_band_gap_of_the_insulating_spin_eV": 3.42, "with_spin_orbit": {"sizes_of_spin_moments_μB": {"Np": 2.19, "Am": 4.7, "O": 0.11}, "net_spin_moment_μB_per_formula_unit": 22.23}, "without_it_on_the_same_k_points": {"sizes_of_spin_moments_μB": {"Np": 2.32, "Am": 4.93, "O": 0.14}, "net_spin_moment_μB_per_formula_unit": 23.0}, "list_of_orders": [{"order": "parallel spins", "energy_meV_per_magnetic_atom": 0}, {"order": "spins opposed in none of the Am1–Am2 pairs at 3.80 Å, half of the Am1–Am1 pairs at 3.80 Å and none of the Am2–Np pairs at 3.83 Å", "energy_meV_per_magnetic_atom": 38}, {"order": "Am opposed to Np (spins opposed in none of the Am1–Am2 pairs at 3.80 Å, none of the Am1–Am1 pairs at 3.80 Å and all of the Am2–Np pairs at 3.83 Å)", "energy_meV_per_magnetic_atom": 39}, {"order": "spins opposed in all of the Am1–Am2 pairs at 3.80 Å, none of the Am1–Am1 pairs at 3.80 Å and none of the Am2–Np pairs at 3.83 Å", "energy_meV_per_magnetic_atom": 56}]}, "ground_state": {"method": "r²SCAN", "program": "dft", "energy_above_hull_meV_per_atom": 13}, "notes_on_the_results": {"notes": ["By their coarse meshes of k-points, the list's energies can be several meV off.", "The crystal lies 13 meV per atom above another structure of this formula, one built by analogy in space group C2/m.", "This is the lowest state found from 20 collinear starts. The list's distances and energies, per Np or Am atom, are from rougher runs with fewer k-points, on the structure relaxed from parallel spins. With the two compared states relaxed and with the full k-points, the best other state lies 35 meV per Np or Am atom higher. The list leaves out further states, from +50 up.", "It is a half-metal, with its gap in the minority spin. r²SCAN puts the filled 5f levels of neptunium and americium too high and the empty ones too low, which can close a gap, and then makes its magnetic order and spin polarisation unreliable. Such salts are usually insulators, so the real crystal may well have a gap.", "Spin–orbit coupling takes the ground state's density of states at the Fermi level from 0.62 to 0.75 per eV per atom."]}}